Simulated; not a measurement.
{"formula": "Mn13Fe3", "space_group": "Amm2", "property": "relaxed structure and formation energy", "method": {"name": "r²SCAN", "program": "dft", "known_error": "On magnetic metals in our tests, it missed measured formation enthalpies by 0.08 eV per atom and volumes by 2% on average. Its competing phases and elements may have used any of our builds. Put on one zero, their energies agreed within 0.13 meV per atom in nine of ten, but about one magnetic run in fifty ended in another state."}, "notes": ["A learned potential took the relaxation's first steps, and DFT finished it. No distortion of lower symmetry was looked for, except any that an order of spins or orbitals brings, so the crystal may be unstable against one.", "The hull is built from a list of measured and predicted phases of these elements, in the same method. Most of those were relaxed by a learned potential and then loosely by DFT, which in a few left the potential's cell as it was.", "In our tests the cohesive energies of 22 transition metals missed by 0.4 eV per atom on average, and a compound carries its elements' errors in proportion.", "The states at the Fermi level are averaged over about 0.1 eV.", "A label such as Mn1 counts that element's sites, in the structure's order.", "The formation energy is relative to antiferromagnetic δ-Mn (lower in r²SCAN than its usual form) and ferromagnetic bcc Fe.", "Our list of phases has no other structure of this formula, so none was compared.", "r²SCAN puts the magnetic metals Cr, Fe and Co too low in energy beside many of their compounds, so one that has been made can seem unstable, most of all where that element is among its competing phases. In our tests, the formation energies of CoSb, Co₂P, Zr₂Co, HfCo₂, FeGe, FeSi and Cr₃Si lay about 0.1 to 0.2 eV per atom above measured ones, but those of Pt's alloys with Cr or Fe (CrPt₃, FePt, FePt₃ and Fe₃Pt) lay about as far below.", "r²SCAN can give a metal moments that are too large, or that the real one lacks, and can choose the wrong order.", "r²SCAN's large moments on Mn made several metals' volumes over 5% too large in our tests."], "caution": "Some of these results are doubtful; see the notes after them.", "values": {"formation_energy_eV_per_atom": 0.045, "energy_above_hull_meV_per_atom": 45, "cohesive_energy_eV_per_atom": 3.45, "band_gap_eV": 0.0, "states_at_fermi_level_per_eV_per_atom": 0.62, "unenhanced_sommerfeld_coefficient_mJ_per_K2_per_mol_of_atoms": 1.45, "density_g_per_cm3": 6.64, "volume_Å3_per_atom": 13.79, "magnetic_order": "ferrimagnetic", "kind_of_order_is_decided_in_this_method": false, "net_moment_μB_per_formula_unit": 9.55, "dimensions_of_bonding": 3, "is_polar": true, "nearest_neighbours_Å": {"Fe–Fe": 2.42, "Mn–Fe": 2.54, "Mn–Mn": 2.6}, "neighbours": {"Mn1, Mn2, Mn3 and Mn5": "2 Fe at 2.54 to 2.63 Å and 10 Mn at 2.62 to 3.05 Å", "Mn4": "12 Mn at 2.65 to 3.10 Å and 1 Fe at 2.70 Å", "Mn6": "3 Fe (2 at 2.56 and 1 at 2.80 Å) and 8 Mn at 2.60 to 3.05 Å", "Mn7": "9 Mn at 2.60 to 2.99 Å and 3 Fe (1 at 2.62, 1 at 2.92 and 1 at 2.99 Å)", "Fe1": "2 Fe at 2.42 Å and 8 Mn (4 at 2.62, 2 at 2.70 and 2 at 2.80 Å)", "Fe2": "1 Fe at 2.42 Å and 11 Mn at 2.54 to 2.99 Å"}, "lowest_mixture_of_other_formulas": [{"formula": "Mn", "share_of_atoms": 0.812}, {"formula": "Fe", "share_of_atoms": 0.188}], "energy_above_that_mixture_meV_per_atom": 45}, "structure": {"cell": {"a": 6.31, "b": 8.389, "c": 8.334}, "sites": [["Mn", "2a", 0, 0, 0], ["Mn", "2a", 0, 0, 0.4858], ["Mn", "2b", 0.5, 0, 0.0021], ["Mn", "4c", 0.2541, 0, 0.7396], ["Mn", "4d", 0, 0.2577, 0.7429], ["Mn", "4e", 0.5, 0.2567, 0.7435], ["Mn", "8f", 0.2531, 0.2503, 0.9942], ["Fe", "2b", 0.5, 0, 0.4738], ["Fe", "4c", 0.2548, 0, 0.2501]], "relaxed_in": "r²SCAN", "before_relaxation": {"source": "a calculated one from the Alexandria database", "space_group": "Amm2", "cell": {"a": 7.17, "b": 7.005, "c": 7.167}, "sites": [["Mn", "2a", 0, 0, 0], ["Mn", "2a", 0, 0, 0.4848], ["Mn", "2b", 0.5, 0, 0.0002], ["Mn", "4c", 0.2535, 0, 0.7399], ["Mn", "4d", 0, 0.2463, 0.7428], ["Mn", "4e", 0.5, 0.248, 0.7434], ["Mn", "8f", 0.2518, 0.2489, 0.9928], ["Fe", "2b", 0.5, 0, 0.487], ["Fe", "4c", 0.2528, 0, 0.2458]]}}, "notes_on_the_results": {"notes": ["The crystal's relaxation moved far from the starting structure.", "The magnetic order is undecided, since the lowest states are too close to rank with confidence."]}, "run_times": {"relaxation_and_ground_state": ["The learned potential PET-OMat, first guess at the structure, which DFT may not use (16 atoms): 7 s on 4 vCPUs (Intel Xeon).", "r²SCAN single point, with its SCF unconverged, 5 runs (16 atoms, spin-polarised): from 8.3 min to 22 min (both of those: 192 k-points, light settings) on 4 vCPUs, summing to 69 min.", "r²SCAN single point, 3 runs (16 atoms, spin-polarised): from 3.1 min to 4.0 min (both of those: 192 k-points, light settings) on 16 vCPUs (AMD EPYC), summing to 10 min.", "r²SCAN single point, 4 runs (16 atoms, spin-polarised, light settings): from 2.2 min (144 k-points) to 11 min (192 k-points) on 4 vCPUs, summing to 21 min.", "r²SCAN single point, 2 runs (16 atoms, 192 k-points, spin-polarised, light settings): 1.8 to 2.9 min each on one H100 GPU.", "r²SCAN relaxation, 6 runs (16 atoms, spin-polarised): from 83 s (192 k-points, 4 steps) to 11 min (192 k-points, 12 steps) on 4 vCPUs (Intel Xeon), summing to 29 min.", "r²SCAN relaxation, 3 runs (spin-polarised): from 88 s (16 atoms, 392 k-points, 5 steps) to 3.1 min (32 atoms, 96 k-points, 10 steps) on 16 vCPUs (AMD EPYC), summing to 6.7 min.", "r²SCAN relaxation, 2 runs (32 atoms, 96 k-points, spin-polarised): 6 s (2 steps) and 9 s (9 steps) on one H100 GPU.", "r²SCAN single point, 89 runs (spin-polarised): from 25 s (16 atoms, 150 k-points, light settings) to 7.4 min (32 atoms, 96 k-points, light settings) on 4 vCPUs, summing to 2.0 h.", "r²SCAN single point (32 atoms, 200 k-points, spin-polarised): 4 s on one H100 GPU.", "r²SCAN single point with band energies (16 atoms, 392 k-points, bands at 180 k-points, spin-polarised): 3.5 min on 4 vCPUs (Intel Xeon 6975P-C).", "Together these used 21 vCPU-hours and 5.0 min of an H100."]}}